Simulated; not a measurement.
{"formula": "C7H14ClN10O6Sm", "space_group": "P-1", "property": "one free layer's structure and bands, and the energy to peel it off the crystal", "method": {"name": "r²SCAN+rVV10, with HSE06 for the gap that is marked so", "program": "our DFT code", "known_error": "In our tests its exfoliation energies lay within the wide scatter of measurements for three crystals and 35% under the one measurement for a fourth, the gaps of 11 monolayers were on average a fifth narrower than tunnelling spectra give on a substrate (which itself narrows them), and the ionisation energies of three dichalcogenides were within 0.15 eV of the usual values on a substrate, so that with the narrow gaps their affinities came out 0.4 to 0.6 eV too large, while wide-gap BN's ionisation energy was 1.5 eV too small. Those tests were all without HSE06."}, "notes": ["Energies are for each Å² that the layer has in the crystal.", "The layers touch through hydrogen atoms and may be held by hydrogen bonds, which hold none of the crystals in our tests.", "Here k is in the reciprocal vectors of the layer's cell.", "The band edges leave out the 4f levels of Sm, which may really lie in the gap and set the ionisation energy or the affinity.", "The layer's values leave out spin–orbit coupling.", "The shortest contact between the crystal's layers is N–H.", "The layer was relaxed with about 14 Å of vacuum between its images, keeping its symmetry, and wasn't tested for distortions or unstable vibrations. Its cell is converged to about 0.3% by its stress, with any steps made between relaxations in fixed cells.", "The space group and the ground state are the bulk crystal's, as are the sizes of the errors in the later notes, though their warnings about the method hold for the layer too.", "The remaining notes are on the crystal's structure and ground state.", "Sm is calculated as trivalent, with its 4f electrons held in the core, so their moment and levels are left out. Its PAW file is pslibrary's, regenerated with an added f projector that was set by agreement with VASP.", "Sm's empty 4f level may really lie below the conduction band, and narrow the gap.", "The gap in r²SCAN+rVV10 is usually too narrow, unless a real 4f level lies inside it."], "caution": "Some of these results are doubtful; see the notes after them.", "structure": {"free_layer": {"layer_group_in_its_standard_setting": "p-1", "cell": {"a": 9.516, "b": 9.793, "gamma": 114.72}, "columns": ["element", "x", "y", "height_Å"], "atoms": [["Sm", 0.2076, 0.9463, -1.0], ["Sm", 0.7924, 0.0537, 1.0], ["C", 0.0073, 0.4708, -3.176], ["C", 0.5771, 0.4599, -2.861], ["C", 0.6898, 0.9995, -2.501], ["C", 0.1647, 0.3365, -2.24], ["C", 0.6992, 0.3526, -1.167], ["C", 0.0677, 0.2305, -1.133], ["C", 0.5726, 0.2152, -0.527], ["C", 0.4274, 0.7849, 0.527], ["C", 0.9323, 0.7695, 1.133], ["C", 0.3008, 0.6474, 1.167], ["C", 0.8353, 0.6635, 2.24], ["C", 0.3102, 0.0005, 2.501], ["C", 0.4229, 0.5401, 2.861], ["C", 0.9927, 0.5292, 3.176], ["O", 0.9672, 0.8621, -2.229], ["O", 0.7395, 0.9449, -1.343], ["O", 0.4368, 0.1819, -0.898], ["O", 0.107, 0.127, -0.846], ["O", 0.9589, 0.2509, -0.606], ["O", 0.3831, 0.8565, -0.281], ["O", 0.6169, 0.1435, 0.281], ["O", 0.0411, 0.7491, 0.606], ["O", 0.893, 0.873, 0.846], ["O", 0.5632, 0.8182, 0.898], ["O", 0.2605, 0.0551, 1.343], ["O", 0.0328, 0.1379, 2.229], ["N", 0.9039, 0.3594, -3.931], ["N", 0.5559, 0.3577, -3.858], ["N", 0.0052, 0.6026, -2.914], ["N", 0.5466, 0.5803, -2.897], ["N", 0.1262, 0.4619, -2.503], ["N", 0.1258, 0.6723, -2.074], ["N", 0.1991, 0.5915, -1.821], ["N", 0.5947, 0.648, -1.701], ["N", 0.6435, 0.4578, -1.678], ["N", 0.652, 0.5767, -0.955], ["N", 0.348, 0.4233, 0.955], ["N", 0.3565, 0.5422, 1.678], ["N", 0.4053, 0.352, 1.701], ["N", 0.8009, 0.4085, 1.821], ["N", 0.8742, 0.3277, 2.074], ["N", 0.8738, 0.5381, 2.503], ["N", 0.4534, 0.4197, 2.897], ["N", 0.9948, 0.3974, 2.914], ["N", 0.4441, 0.6423, 3.858], ["N", 0.0961, 0.6406, 3.931], ["H", 0.5014, 0.3787, -4.647], ["H", 0.9394, 0.2901, -4.425], ["H", 0.8197, 0.3811, -4.37], ["H", 0.4969, 0.2468, -3.576], ["H", 0.6835, 0.9286, -3.363], ["H", 0.1546, 0.2709, -3.148], ["H", 0.7749, 0.1135, -2.685], ["H", 0.9274, 0.7634, -2.64], ["H", 0.576, 0.9984, -2.338], ["H", 0.746, 0.3124, -1.997], ["H", 0.2853, 0.3824, -1.925], ["H", 0.8828, 0.8838, -1.875], ["H", 0.6666, 0.8368, -1.274], ["H", 0.7919, 0.4105, -0.463], ["H", 0.2081, 0.5895, 0.463], ["H", 0.3334, 0.1631, 1.274], ["H", 0.1172, 0.1162, 1.875], ["H", 0.7147, 0.6176, 1.925], ["H", 0.254, 0.6876, 1.997], ["H", 0.424, 0.0016, 2.338], ["H", 0.0726, 0.2366, 2.64], ["H", 0.2251, 0.8865, 2.685], ["H", 0.8454, 0.7291, 3.148], ["H", 0.3165, 0.0714, 3.363], ["H", 0.5031, 0.7532, 3.576], ["H", 0.1803, 0.6189, 4.37], ["H", 0.0606, 0.7099, 4.425], ["H", 0.4986, 0.6213, 4.647], ["Cl", 0.316, 0.0086, -3.555], ["Cl", 0.684, 0.9914, 3.555]], "relaxed_in": "r²SCAN+rVV10"}, "bulk_crystal": {"cell": {"a": 8.777, "b": 9.827, "c": 9.984, "alpha": 65.16, "beta": 85.29, "gamma": 71.36}, "sites": [["Sm", "2i", 0.1095, 0.1759, 0.0605], ["C", "2i", 0.0866, 0.548, 0.7975], ["C", "2i", 0.1238, 0.0405, 0.7784], ["C", "2i", 0.1744, 0.6359, 0.6682], ["C", "2i", 0.2413, 0.102, 0.6672], ["C", "2i", 0.3009, 0.5893, 0.0327], ["C", "2i", 0.3293, 0.4419, 0.5627], ["C", "2i", 0.3705, 0.912, 0.5499], ["O", "2i", -0.009, 0.6284, 0.8571], ["O", "2i", 0.0725, 0.9379, 0.7722], ["O", "2i", 0.0869, 0.0994, 0.871], ["O", "2i", 0.1212, 0.4022, 0.837], ["O", "2i", 0.1626, 0.691, 0.0686], ["O", "2i", 0.2694, 0.8989, 0.1341], ["N", "2i", 0.1183, 0.6369, 0.4332], ["N", "2i", 0.1852, 0.1342, 0.4193], ["N", "2i", 0.1825, 0.5523, 0.362], ["N", "2i", 0.21, 0.5701, 0.5605], ["N", "2i", 0.2357, 0.054, 0.3419], ["N", "2i", 0.2687, 0.0473, 0.5516], ["N", "2i", 0.3126, 0.4303, 0.4367], ["N", "2i", 0.3511, 0.915, 0.4173], ["N", "2i", 0.4467, 0.3493, 0.6699], ["N", "2i", 0.4692, 0.794, 0.6635], ["H", "2i", 0.1031, 0.7595, 0.6126], ["H", "2i", 0.1503, 0.6346, 0.1772], ["H", "2i", 0.1918, 0.2301, 0.6152], ["H", "2i", 0.217, 0.8375, 0.1092], ["H", "2i", 0.2883, 0.6289, 0.7122], ["H", "2i", 0.2772, 0.4833, 0.0417], ["H", "2i", 0.3561, 0.0694, 0.7261], ["H", "2i", 0.3282, 0.6556, 0.9201], ["H", "2i", 0.3678, 0.8917, 0.0803], ["H", "2i", 0.4041, 0.556, 0.1072], ["H", "2i", 0.4166, 0.3292, 0.7754], ["H", "2i", 0.4435, 0.2881, 0.3629], ["H", "2i", 0.4976, 0.8161, 0.7475], ["H", "2i", 0.473, 0.7451, 0.3435], ["Cl", "2i", 0.4301, 0.1756, 0.0434]], "relaxed_in": "r²SCAN+rVV10", "starting_structure": "a measured one from the Crystallography Open Database"}}, "values": {"exfoliation_energy_meV_per_Å2": 33.6, "exfoliation_energy_meV_per_atom": 38, "exfoliation_energy_without_relaxing_the_layer_meV_per_Å2": 44.3, "layer_band_gap_eV": 4.34, "layer_gap_is_direct": null, "layer_least_direct_gap_eV": 4.35, "layer_least_direct_gap_at": "a point near k = (0.17, 0.17)", "layer_band_gap_hse06_eV": 5.45, "layer_ionisation_energy_eV": 6.0, "layer_electron_affinity_eV": 1.66, "layer_magnetic_order_without_4f_moments": "none", "layer_thickness_between_outermost_nuclei_Å": 9.29, "layer_strain_when_freed_percent": {"least": -3.2, "greatest": -1.8}, "layer_spacing_in_the_crystal_Å": 8.3, "shortest_contact_between_layers_Å": 1.87}, "ground_state": {"method": "r²SCAN+rVV10", "program": "our DFT code", "energy_above_hull_meV_per_atom": 209, "magnetic_order_without_4f_moments": "none"}, "notes_on_the_results": {"notes": ["The layer changes its shape when it's freed, with atoms moving by up to 1.6 Å.", "The layer's gap comes out indirect, with its valence top at Γ and its conduction bottom at a point near k = (0.16, 0.2), but by under 0.1 eV, too little for the method to settle.", "In HSE06, by our DFT code, at the same positions and without spin–orbit coupling, the layer's gap is 5.45 eV, direct or nearly so. The crystal's gap in HSE06 is 5.34 eV."]}, "run_times": {"this_property": ["Our DFT code, r²SCAN+rVV10 single point, 18 runs (78 atoms): from 14 s (9 k-points, cell with vacuum) to 24 s (36 k-points) on 16 vCPUs (AMD EPYC), summing to 6.0 min.", "Our DFT code, r²SCAN+rVV10 relaxation in a fixed cell, 10 runs (78 atoms): from 51 s (9 k-points, cell with vacuum, 13 steps) to 2.0 min (9 k-points, cell with vacuum, 19 steps) on 16 vCPUs (AMD EPYC), summing to 16 min.", "Our DFT code, r²SCAN+rVV10 single point with band energies, 2 runs (78 atoms, 9 k-points, cell with vacuum): 52 s (bands at 37 k-points) and 70 s (bands at 44 k-points) on 16 vCPUs (AMD EPYC).", "Our DFT code, HSE06 single point with band energies, 2 runs (78 atoms): 4.5 min (8 k-points, bands at 2 k-points) and 16 min (4 k-points, bands at 3 k-points, cell with vacuum) on 32 vCPUs (AMD EPYC).", "Together these used 17 vCPU-hours."]}}